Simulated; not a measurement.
{"formula": "SmBiW2O9", "space_group": "Pnma", "property": "relaxed structure and formation energy", "method": {"name": "r²SCAN", "program": "our DFT code", "known_error": "On compounds of trivalent lanthanides with 4f in the core in our tests, it missed measured volumes by 1.5% and five formation enthalpies by 0.1 eV per atom on average. Its competing phases and elements may have used any of our builds. Put on one zero, their energies agreed within 0.13 meV per atom in nine of ten, but about one magnetic run in fifty ended in another state."}, "notes": ["The values with spin–orbit coupling rest on a further run, with no atom moved. All the others leave it out. In our tests on four compounds of Pb, formation energies lay 0.12 eV per atom below measured enthalpies on average without the coupling, and 0.03 below with it.", "The hull is built from a list of measured and predicted phases of these elements, in the same method. Most of those were relaxed by a learned potential and then loosely by DFT, which in a few left the potential's cell as it was.", "A label such as W1 counts that element's sites, in the structure's order.", "Our list of phases has no other structure of this formula, so none was compared.", "Sm is calculated as trivalent, with its 4f electrons held in the core, so their moment and levels are left out. Its PAW file is pslibrary's, regenerated with an added f projector that was set by agreement with VASP.", "Holding 4f in the core leaves false steps in formation energy from one lanthanide to the next. In our tests against measurement, and relative to La₂O₃, the sesquioxides in plain r²SCAN are bound too weakly by 0.4 eV for each Pr, 0.25 for Nd and 0.1 for Sm, and too strongly by up to 0.1 for Tb to Er and 0.2 for Tm. Gd's and Lu's, with 4f in the valence, are 0.15 and 0.2 too weak on that scale. The steps are smaller in alloys. The energy above the hull mostly cancels these steps. A frozen 4f shell overstates the lanthanides' contraction. In our r²SCAN tests against measured cells, insulators' volumes were typically 2% too large with Pr or Nd and 1 to 2% too small with Dy to Tm, against 0.5% too large with Y, La or Lu. Sm's empty 4f level may really lie below the conduction band, and narrow the gap.", "The gap in r²SCAN is usually too narrow, unless a real 4f level lies inside it.", "With spin–orbit coupling a gap in r²SCAN is usually too narrow, so it needn't be nearer the real one than the gap without.", "Its values with spin–orbit coupling are our DFT code's without it, plus the changes that VASP finds in r²SCAN, since our DFT code can't add it with our PAW files that hold 4f electrons in the core."], "structure": {"cell": {"a": 32.444, "b": 5.67, "c": 4.005}, "sites": [["Sm", "4c", 0.167, 0.25, 0.2313], ["Bi", "4c", 0.0273, 0.25, 0.8032], ["W", "4c", 0.2938, 0.25, 0.2962], ["W", "4c", 0.422, 0.25, 0.7955], ["O", "4c", 0.24, 0.25, 0.2226], ["O", "4c", 0.2978, 0.25, 0.7402], ["O", "4c", 0.4277, 0.25, 0.2397], ["O", "8d", 0.0284, 0.5228, 0.2332], ["O", "8d", 0.1114, 0.5041, 0.2325], ["O", "8d", 0.1789, 0.0237, 0.7271]], "relaxed_in": "r²SCAN", "before_relaxation": {"source": "a measured one from the Crystallography Open Database", "space_group": "Pnma", "cell": {"a": 32.38, "b": 5.664, "c": 3.996}, "sites": [["Sm", "4c", 0.1665, 0.25, 0.236], ["Bi", "4c", 0.0275, 0.25, 0.7956], ["W", "4c", 0.294, 0.25, 0.3001], ["W", "4c", 0.4223, 0.25, 0.7982], ["O", "4c", 0.241, 0.25, 0.225], ["O", "4c", 0.2981, 0.25, 0.74], ["O", "4c", 0.4281, 0.25, 0.238], ["O", "8d", 0.028, 0.5203, 0.2371], ["O", "8d", 0.111, 0.5039, 0.24], ["O", "8d", 0.1787, 0.024, 0.733]]}}, "values": {"formation_energy_eV_per_atom": -2.504, "energy_above_hull_meV_per_atom": 4, "band_gap_eV": 3.5, "gap_is_direct": false, "least_direct_gap_eV": 3.67, "density_g_per_cm3": 7.85, "volume_Å3_per_atom": 14.17, "magnetic_order_without_4f_moments": "none", "formation_energy_with_spin_orbit_eV_per_atom": -2.455, "band_gap_with_spin_orbit_eV": 3.34, "least_direct_gap_with_spin_orbit_eV": 3.46, "dimensions_of_bonding": 3, "is_polar": false, "nearest_neighbours_Å": {"W–O": 1.77, "Bi–O": 2.22, "Sm–O": 2.31}, "neighbours": {"Sm": "7 O at 2.31 to 2.42 Å [2 more O at 3.06 Å]", "Bi": "6 O (2 at 2.22, 2 at 2.32 and 2 at 2.76 Å) [2 more O at 3.20 Å]", "W1": "5 O (4 at 1.77 to 1.81 and 1 at 2.23 Å) [WO₅ trigonal bipyramid]", "W2": "6 O (3 at 1.78 to 1.79 and 3 at 2.08 to 2.23 Å) [WO₆ octahedron, uneven bonds, angles 77 to 103°]", "O1 and O5": "1 W at 1.77 to 1.78 Å and 1 Sm at 2.31 to 2.37 Å", "O2 and O3": "2 W (1 at 1.78 to 1.79 and 1 at 2.23 Å) (169 to 173° apart)", "O4": "1 W at 2.08 Å and 3 Bi (1 at 2.22, 1 at 2.32 and 1 at 2.76 Å)", "O6": "1 W at 1.81 Å and 2 Sm at 2.40 and 2.42 Å"}, "shortest_distances_of_other_pairs_Å": {"Bi–W": 3.44, "Sm–W": 3.56, "Bi–Bi": 3.7}, "lowest_mixture_of_other_formulas": [{"formula": "Sm2W3O12", "space_group": "C2/c", "share_of_atoms": 0.654, "formation_energy_eV_per_atom": -2.859, "structure_is_from": "the Materials Project"}, {"formula": "Bi2WO6", "space_group": "Pca2_1", "share_of_atoms": 0.346, "formation_energy_eV_per_atom": -1.844, "structure_is_from": "the Materials Project"}], "energy_above_that_mixture_meV_per_atom": 4}, "measured": ["Measured at an unlisted temperature: a = 32.380 Å, b = 5.664 Å and c = 3.996 Å (Li et al., Dalton Transactions, 2011; COD 7016237). The relaxed volume is 0.5% larger. In the measured cell, the relaxed fractional coordinates put every atom within 0.04 Å of its measured place.", "Measured: volume 14.09 Å³/atom (293 K, diffraction)."], "notes_on_the_results": {"notes": ["DFT reaches this structure both by itself and after a learned potential has taken the relaxation's first steps. No distortion of lower symmetry was looked for, except any that an order of spins or orbitals brings, so the crystal may be unstable against one.", "Through its 7 O, Sm shares edges with 2 Sm, and corners with 7 W. Through its 6 O, Bi shares edges with 6 Bi and 1 W, and corners with 4 W. Through its 5 O, W1 shares corners with 5 Sm and 2 W (W–O–W 173°). Through its 6 O, W2 shares an edge with 1 Bi, and corners with 2 Sm, 4 Bi and 2 W (W–O–W 169°).", "The formation energy is relative to rhombohedral Sm, rhombohedral Bi, bcc W and O₂ molecules.", "The relaxed crystal is itself among the listed phases, one from the Materials Project, and the Materials Project or the COD lists a sample in its space group.", "No moments survive from a start with parallel spins.", "The band gap is indirect, from a point near k = (0.35, 0.35, 0.5) to Γ. The least direct gap lies at a point near k = (0, 0, 0.44). Here k is in the reciprocal axes of the conventional cell.", "In VASP's r²SCAN, the gap with spin–orbit coupling is 3.34 eV, against 3.50 eV without it. Its band edges weren't searched for again with spin–orbit coupling, so its gap with that may be too wide."]}, "run_times": {"relaxation_and_ground_state": ["The learned potential PET-OMat, first guess at the structure, which DFT may not use (52 atoms): 18 s on 4 vCPUs (AMD EPYC).", "Our DFT code, r²SCAN single point, 3 runs (52 atoms): from 19 s (20 k-points, spin-polarised) to 25 s (56 k-points) on 16 vCPUs, summing to 67 s.", "Our DFT code, r²SCAN relaxation, 2 runs (52 atoms): 25 s (20 k-points, 8 steps) and 30 s (18 k-points, 7 steps) on 16 vCPUs.", "Our DFT code, r²SCAN single point with band energies, 3 runs (52 atoms, 20 k-points): from 21 s (bands at 14 k-points) to 34 s (bands at 42 k-points) on 16 vCPUs (Intel Xeon), summing to 83 s."]}}